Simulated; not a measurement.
{"material": "amorphous Sc₂O₃", "defect": "Ti in place of Sc", "method": "These results are calculated by density functional theory, in the hybrid HSE06 unless a key names another functional. The film is modelled by 6 periodic cells, with no surface, which were chosen from 11 for a low energy and a wide gap. First the learned potential PET-MAD-S 1.6 quenched them from the melt at about 300 K/ps, with springs to keep hot anions from pairing. r²SCAN then aged each by keeping whichever of over 100 local disturbances lowered it, and r²SCAN+rVV10 relaxed it to zero stress. Plain r²SCAN then relaxed its atoms once more. Each site is a random Sc atom of a cell. The film only relaxes about the defect, and isn't melted or annealed with it, so an impurity that was there during growth may be bonded otherwise. Our plane-wave PAW DFT code relaxed each charge at fixed volume and spin, first in r²SCAN (500 eV) from distorted starts and from the neighbouring charges' structures, and then in HSE06 (450 eV) from the best of those, at Γ. Spin–orbit coupling and zero-point motion are left out. Charged cells have Kumagai and Oba's correction, and vertical levels that of Gake et al., both in our own code, with the film's dielectric constants from perturbation theory in r²SCAN, at Γ in one to three of its cells.", "known_error": "In our tests, mostly on vacancies, H and main-group guests in oxides and nitrides, a site's thermodynamic level in HSE06 moved by 0.05 eV in VASP at the same structures (root mean square), by 0.2 in a cell four times as large, and by 0.2 with 60% more starts, which moved a mean of six sites by 0.1. Most hardly moved, and a few by 1 eV or more. Those starts moved HSE06's vertical levels by 0.4 eV, and formation energies in both HSE06 and r²SCAN by 0.2, apart from two sites in Si₃N₄. Where we compared them, HSE06's gaps of such cells lay from about 1.5 eV under measured ones (SiO₂ and AlN) to about 1 over (Nb₂O₅), so whether a level near an edge is in a real film's gap isn't settled.", "check_against_measurements": "In HSE06, eleven vertical levels in amorphous oxides were 0.9 eV from measured absorption, photoemission and detrapping energies (root mean square), which misses our bar of 0.6, though an absorption also has the attraction that these leave out. The error in a change was 1.2 eV, against 2.1 for predicting none. HSE06's thermodynamic levels in two silicate glasses failed against redox potentials in melts: under 80% of pairs were in order, and changes were worse than predicting none. A melt compensates each charge and these cells don't, and the errors follow the defect's charge, by about 1 eV for each unit.", "definitions": "A level is the Fermi level at which two relaxed charges are equal in energy, whatever barrier lies between them. A vertical level keeps the atoms of its first charge, and has no attraction between electron and hole. Each method's edges are its own highest filled and lowest empty levels of the same cell with nothing added. They can be tail states, and they and the film's own traps can lie on the miscoordinated atoms that a fast quench leaves. U is the level at which a charge gains an electron less that at which it loses one. It is given only at sites where every carrier is on or beside the defect, and the spin on the Ti changes in both steps with no bond between anions made or broken, so its mean needn't be the difference of the mean levels. A carrier counts as spread if under about half of it lies in a sphere of 15 atoms' volume. So small a cell can't hold a shallow, hydrogen-like state. A state with no unpaired electron is spin-restricted. Each method has its own state of each charge, which is the lowest that it found, except that one with a spread carrier has to be 0.7 eV lower to count, and one with a carrier trapped elsewhere 0.5 eV. Charges that weren't tried can be lower, as the film itself can trap further carriers. A bond is any contact within 0.45 Å of the covalent radii's sum that no third atom bridges at over 80°. Formation energies have the Fermi level at the method's own valence edge, and exchange atoms with ω-Ti and hcp Sc. They leave out what the glass itself gained, where undoing the defect shows a gain. If the Ti held all the change, its formal valence would be the charge plus 3. An atom's spin or share is that in its Voronoi cell.", "charges_tried": ["+1", "0", "−1"], "site": "3 of 6", "place_angstrom": [3.35, -0.17, 5.74], "bonds_of_the_Sc_that_was_there_in_r2scan": "O at 2.01, O at 2.04, O at 2.17, O at 2.17, O at 2.22, O at 2.37, O at 2.68 Å", "the_host_cells_atoms_by_number_of_bonds_in_r2scan": {"O": {"3": 7, "4": 50, "5": 6}, "Sc": {"5": 7, "6": 29, "7": 6}}, "structure_before_relaxing_made_from_the_r2scan_host": {"lattice_angstrom": [[10.972, 0.239, -0.041], [0.236, 10.695, 0.01], [-0.048, 0.009, 10.808]], "positions_angstrom": {"O1": [4.18, 3.76, 8.28], "O2": [5.96, 6.38, 5.42], "O3": [0.23, 6.99, 4.33], "O4": [0.62, 2.57, 6.99], "O5": [9.85, 4.39, 8.11], "O6": [0.27, 7.98, 7.55], "O7": [0.22, 4.17, 4.36], "O8": [7.71, 6.17, 3.17], "O9": [1.71, 3.65, 9.35], "O10": [9.76, 1.34, 1.84], "O11": [8.09, -0.69, 7.94], "O12": [7.61, 0.47, 4.57], "O13": [7.88, 9.4, 2.67], "O14": [1.5, 1.31, 2.19], "O15": [1.94, 10.64, 6.9], "O16": [4.22, 0.92, 4.02], "O17": [9.3, 4.05, 2.15], "O18": [-0.25, 9.26, 2.39], "O19": [7.07, 4.14, 0.46], "O20": [6.58, 1.28, 6.84], "O21": [6.93, 5.18, 7.94], "O22": [2.82, 6.62, 3.83], "O23": [0.93, 1.33, 10.35], "O24": [1.37, 5.54, 7.01], "O25": [4.03, 7.01, 0.28], "O26": [11.72, 9.63, -0.66], "O27": [4.0, 6.42, 8.24], "O28": [6.54, 8.11, 7.61], "O29": [1.69, 6.77, 1.56], "O30": [8.19, 8.28, 5.46], "O31": [10.54, 9.99, 5.22], "O32": [5.22, 7.27, 2.76], "O33": [5.82, 3.65, 5.78], "O34": [2.28, 9.43, 1.46], "O35": [6.67, 1.41, 1.3], "O36": [9.64, 6.09, 6.08], "O37": [5.17, 10.01, 1.73], "O38": [3.79, 4.3, 0.58], "O39": [10.69, 11.37, 8.3], "O40": [10.3, 1.82, 4.45], "O41": [3.21, 4.38, 5.56], "O42": [4.7, 4.45, 3.07], "O43": [3.5, 8.24, 6.4], "O44": [3.96, 1.74, 12.04], "O45": [5.71, 9.26, 9.97], "O46": [1.3, 6.37, 9.72], "O47": [8.92, 2.56, 9.82], "O48": [8.96, 7.36, 8.43], "O49": [3.56, 0.89, 9.41], "O50": [3.49, 1.9, 6.35], "O51": [9.5, 5.49, 10.38], "O52": [1.06, 3.85, 1.47], "O53": [8.34, 4.19, 4.85], "O54": [7.43, 7.45, 0.47], "O55": [6.28, 1.52, 9.4], "O56": [2.64, -1.31, 4.02], "O57": [9.92, 6.72, 1.88], "O58": [9.0, 9.52, 10.46], "O59": [2.86, 8.79, 9.02], "O60": [5.72, 9.3, 4.69], "O61": [5.0, 10.31, 7.2], "O62": [8.97, 2.26, 6.78], "O63": [6.28, 2.6, 3.51], "Sc64": [11.25, 5.75, 11.49], "Sc65": [3.24, 5.11, 9.64], "Sc66": [3.38, 10.79, 2.51], "Sc67": [5.12, 5.11, 7.04], "Sc68": [10.87, 2.71, 8.92], "Sc69": [2.15, 8.03, 10.79], "Sc70": [1.43, 8.18, 3.07], "Sc71": [5.54, 8.17, 0.94], "Sc72": [7.47, 2.34, 5.36], "Sc73": [6.38, 11.13, 3.12], "Sc74": [2.03, 10.66, 8.92], "Sc75": [9.13, 8.59, 1.39], "Sc76": [4.24, 7.82, 4.6], "Sc77": [8.17, 4.42, 9.31], "Sc78": [-0.04, 2.64, 2.84], "Sc79": [10.2, 9.48, 8.8], "Sc80": [10.64, 6.22, 8.31], "Sc81": [-0.76, 7.9, 5.8], "Sc82": [5.21, 0.51, -0.06], "Sc83": [6.48, 4.84, 4.14], "Sc84": [7.56, 8.52, 9.39], "Sc85": [4.33, 2.88, 4.68], "Sc86": [2.22, 7.37, 7.64], "Sc87": [1.61, 5.48, 4.97], "Sc88": [9.98, 3.91, 6.11], "Sc89": [9.64, 5.66, 3.78], "Sc90": [8.02, 1.26, 8.33], "Sc91": [7.74, 6.69, 6.81], "Sc92": [9.41, 0.14, 3.63], "Sc93": [11.11, 11.64, 6.27], "Sc94": [8.35, 2.48, 0.98], "Sc95": [6.69, -0.76, 6.32], "Sc96": [8.23, 5.66, 1.2], "Sc97": [5.38, 3.2, 1.54], "Sc98": [2.4, 3.46, 7.21], "Sc99": [3.68, 5.93, 2.04], "Sc100": [4.72, 8.59, 8.21], "Sc101": [2.25, 2.61, 11.27], "Sc102": [7.01, 8.0, 3.85], "Sc103": [4.85, 1.64, 7.94], "Sc104": [0.61, 10.67, 1.03], "Ti105": [3.35, -0.17, 5.74]}}, "gap_in_hse06_ev": 5.31, "gap_in_r2scan_ev": 3.99, "levels": [{"charges": "+1/0", "above_valence_edge_in_hse06_ev": 3.81, "below_conduction_edge_in_hse06_ev": 1.5, "above_valence_edge_in_r2scan_ev": 3.29}, {"charges": "0/−1", "above_valence_edge_in_hse06_ev": 5.04, "below_conduction_edge_in_hse06_ev": 0.27, "above_valence_edge_in_r2scan_ev": 3.8}], "vertical_levels": [{"from_charge": "+1", "to_charge": "0", "above_valence_edge_in_hse06_ev": 5.0, "below_conduction_edge_in_hse06_ev": 0.31}, {"from_charge": "0", "to_charge": "+1", "above_valence_edge_in_hse06_ev": 2.63, "below_conduction_edge_in_hse06_ev": 2.68}, {"from_charge": "−1", "to_charge": "0", "above_valence_edge_in_hse06_ev": 3.96, "below_conduction_edge_in_hse06_ev": 1.35}], "u_by_charge_in_hse06_ev": {"0": 1.23}, "states_in_hse06": [{"charge": "+1", "unpaired_electrons": 0, "lowest_of_the_charges_tried_at_fermi_levels": "below 3.81 eV", "formation_energy_in_r2scan_ev": -1.21, "correction_included_in_hse06_ev": 0.08, "bonds_of_the_added_Ti": "O at 1.80, O at 1.85, O at 1.99, O at 2.07, O at 2.07, O at 2.58 Å", "unpaired_electrons_tried_in_either_method": [0], "starts": {"HSE06": 1, "r²SCAN": 6}, "largest_force_ev_per_angstrom": 0.017, "relaxed_positions_of_atoms_that_moved_over_0.15_angstrom": {"O15": [2.05, 10.64, 6.74], "O39": [10.87, 11.32, 8.24], "O41": [3.11, 4.29, 5.46], "O56": [2.67, -1.2, 4.16], "O61": [4.87, 10.31, 7.05]}}, {"charge": "0", "unpaired_electrons": 1, "carriers": "on or beside the defect", "lowest_of_the_charges_tried_at_fermi_levels": "above 3.81 eV and below 5.04 eV", "formation_energy_in_r2scan_ev": 2.09, "bonds_of_the_added_Ti": "O at 1.94, O at 2.00, O at 2.09, O at 2.16, O at 2.18, O at 2.37, O at 2.71 Å", "atoms_with_most_spin": [{"atom": "Ti105", "spin": 0.89}], "unpaired_electrons_tried_in_either_method": [1], "starts": {"HSE06": 2, "r²SCAN": 9}, "largest_force_ev_per_angstrom": 0.029, "relaxed_positions_of_atoms_that_moved_over_0.15_angstrom": {"O41": [3.05, 4.23, 5.39]}}, {"charge": "−1", "unpaired_electrons": 2, "carriers": "on or beside the defect", "lowest_of_the_charges_tried_at_fermi_levels": "above 5.04 eV", "formation_energy_in_r2scan_ev": 5.88, "correction_included_in_hse06_ev": 0.09, "bonds_of_the_added_Ti": "O at 2.03, O at 2.13, O at 2.16, O at 2.17, O at 2.18, O at 2.47 Å", "atoms_with_most_spin": [{"atom": "Ti105", "spin": 1.44}, {"atom": "Sc93", "spin": 0.14, "from_the_added_atom_angstrom": 3.3, "bonds": "O at 1.98, O at 2.04, O at 2.09, O at 2.13, O at 2.14 Å"}], "other_minima": [{"uncorrected_energy_over_this_in_hse06_ev": -0.29, "unpaired_electrons": 2, "carriers": "some trapped elsewhere in the film"}], "unpaired_electrons_tried_in_either_method": [0, 2], "starts": {"HSE06": 2, "r²SCAN": 12}, "largest_force_ev_per_angstrom": 0.019, "relaxed_positions_of_atoms_that_moved_over_0.15_angstrom": {"O15": [2.07, 10.62, 7.05], "O41": [3.05, 4.23, 5.39], "O62": [8.8, 2.47, 6.89], "Sc93": [11.4, 11.58, 6.19]}}]}